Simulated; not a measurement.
{"step": "Ti(CH3)2Cp2* → Ti(CH3)Cp2* + CH3*", "abbreviations": {"Cp": "cyclopentadienyl, C5H5"}, "face": "C54-TiSi₂(131)", "about": "Part of a network of reactions for the thermal atomic layer deposition of TiSi2 on itself. The slab was cut from the crystal at rev-vdW-DF2's lattice (a = 4.805, b = 8.267, c = 8.541 Å), and is 7.5 Å thick, with its lowest 50% of atoms held and Si and Ti outermost. In rev-vdW-DF2 its surface energy is 10% above that of the lowest face that was tried, (111), at chemical potentials midway between those of the film's equilibria with its two neighbouring solids. In rev-vdW-DF2's tests of this slab with Cl, CO and an adatom, a finer k-mesh than the energies' moved an energy of adsorption by up to 0.01 eV (0.8%), a wider cell (where the site was the same) by 0.008 eV (0.5%), and more held layers by 0.01 eV (0.7%), where the percentages are of those energies' mean size. By rev-vdW-DF2's static energies this ending would take up more Si even at the film's Si-poor limit, so a lone fragment here binds to a face that would probably be partly covered. The film is taken to be this form of the crystal, though it may grow in another, or be amorphous.", "method": "Plane-wave PAW DFT in our DFT code. rev-vdW-DF2 made the structures and vibrations, from starts that learned potentials proposed, and r²SCAN+rVV10, optB88-vdW and RPBE are single points on those structures. optB88-vdW is close kin to rev-vdW-DF2, so their agreement shows little, and RPBE has no dispersion, so it binds large fragments too weakly. A star marks what is adsorbed. Each fragment is alone in its cell on a clean face, where a film that grows is crowded and rough. Energies are electronic, with no zero-point energy unless they say so. The slab is Ti40Si80, with its lowest 60 atoms held, in a cell of 1.84 nm² by 27.5 Å, with a dipole correction. Its k-mesh is 2×2 shifted for structures and 3×3 for energies, which are extrapolated from a Gaussian smearing of 0.2 eV. Each energy had a search for lower electronic states. rev-vdW-DF2's also tested for a magnet, and the other methods have spin only where it found one. Wavenumbers are with the slab held still, so by the reduced mass the stretch of a bond to one of its atoms is too low, by up to about half where that atom is much the lighter. Reactants and products are each at their lowest found, and apart, from runs that aren't among those timed here. For a metal complex that any cycle doses, a whole silane, H2, O2, O3 and N2O, that is only among the forms in which it lands from the gas. Free molecules and solids were relaxed in rev-vdW-DF2 too, in cells and meshes of their own, and each method has one cutoff for them and the slab. Atoms count as bonded within 1.22 times the sum of their covalent radii plus 0.1 Å, and hollows of different stacking aren't told apart.", "search": "The learned potential PET-MAD began 18 scans and 40 guesses with the bonds half made, and refined the lowest, which it also tried at 24 other places. Another learned potential climbed from 32 copies of the lowest tops. DFT tried 2 of the lowest paths, and a lower one may exist. Moves between sites and conformers are taken to be faster than the step. One calculator jumped between all these structures, which is the likely cause of any warning on its trajectory's energy.", "known_errors": ["Against 15 barriers of small molecules on Ru, Rh, Ir and NiAl, derived from measurements (three are those of functionals that match molecular beams, one of them RPBE), the mean absolute error was 0.41 eV (46% of the mean size) in rev-vdW-DF2, 0.50 (55%) in r²SCAN+rVV10, 0.35 (39%) in optB88-vdW and 0.16 (18%) in RPBE. On average rev-vdW-DF2 put the 7 from the gas 0.56 eV (77%) too low, the 5 splittings on the surface 0.29 eV (31%) too low and the 3 recombinations 0.28 eV (22%) too high. In rev-vdW-DF2, 29 differences between them of over 0.2 eV (0.87 on average) were 58% off, and 86% had the right sign. So rev-vdW-DF2 missed our pass mark (0.2 eV and 25%, with differences under 50% off and 85% right in sign). RPBE met it. Trends between faces are barely tested. No measured case had a halogen, a precursor or a large ligand, or was on Mo or a silicide.", "In all 26 whole reactions that were checked against tabulated enthalpies (of metal halides, carbonyls and RuO₄), all four methods put the way from the gaseous precursor to the film too far uphill, by a mean 1.6 to 1.9 eV a molecule (47% to 57% of the mean size). Their spread doesn't show this error, and how it's shared among the steps is unknown.", "A random 162 steps were searched again on PET-MAD alone, about three times as hard and from another seed. In rev-vdW-DF2 its top was over 0.1 eV lower (about 14% of a typical barrier) in 24, and that much higher in 11. Only 10 of the lower ones were converged saddles that lead to the products, and those were at most 0.5 eV lower.", "As a test of the program alone, VASP made r²SCAN+rVV10 single points on the same structures for 1099 steps of smaller fragments without spin. Its barriers differed from our DFT code's by a mean 0.004 eV (0.6% of their mean size), and by at most 0.03."], "outcome": "The top is a saddle that was converged on DFT's forces, with a negative curvature along its mode. DFT relaxations from its two sides gave the structures before and after it. Those could stop at 0.05 eV/Å, so either may be a shelf and no true minimum.", "top_above_the_reactants_eV": {"rev-vdW-DF2": 0.45, "r²SCAN+rVV10": 0.33, "optB88-vdW": 0.39, "RPBE": 0.11, "range": "0.34 eV, 106% of their mean size (0.12 eV without RPBE)"}, "top_above_the_free_molecule_eV": {"rev-vdW-DF2": -1.42, "r²SCAN+rVV10": -1.67, "optB88-vdW": -1.56, "RPBE": -0.34, "range": "1.33 eV, 107% of their mean size (0.25 eV without RPBE)", "signs": "agree"}, "reaction_energy_eV": {"rev-vdW-DF2": -1.23, "r²SCAN+rVV10": -1.17, "optB88-vdW": -1.11, "RPBE": -0.49, "range": "0.74 eV, 74% of their mean size (0.12 eV without RPBE)", "signs": "agree"}, "rates": {"about": "By transition-state theory, at kT/h over the highest in free energy of the top and the two sides, with no tunnelling, diffusion or count of equivalent paths. Where two fragments meet, a constant is per site, and is to be multiplied by both coverages. The adsorbate's atoms vibrate harmonically on a rigid slab, with imaginary modes and those under 50 cm⁻¹ raised to that, which understates the entropy of what is loosely bound.", "°C": [200, 300, 400], "forward": {"rev-vdW-DF2_zero_point_change_to_the_top_eV": -0.07, "rev-vdW-DF2_prefactor_over_the_top_at_300_°C_per_s": "2.5e+13", "log10_rate_constant_per_s": {"rev-vdW-DF2": [9.3, 10.1, 10.6], "r²SCAN+rVV10": [10.6, 11.2, 11.6], "optB88-vdW": [10.0, 10.7, 11.1], "RPBE": [13.0, 13.1, 13.1], "range": [3.7, 3.0, 2.5], "range_without_RPBE": [1.3, 1.1, 1.0]}}, "backward": {"rev-vdW-DF2_zero_point_change_to_the_top_eV": -0.06, "rev-vdW-DF2_prefactor_over_the_top_at_300_°C_per_s": "2.3e+14", "log10_rate_constant_per_s": {"rev-vdW-DF2": [-3.1, 0.0, 2.2], "r²SCAN+rVV10": [-1.1, 1.7, 3.6], "optB88-vdW": [-1.1, 1.7, 3.6], "RPBE": [8.5, 9.6, 10.3], "range": [11.6, 9.6, 8.1], "range_without_RPBE": [2.0, 1.7, 1.4]}}, "from_the_gas": {"about": "Of an ideal gas that is trapped at every collision, and then either leaves or takes this step, on 15 sites a nm².", "collisions_per_site_and_s_at_10_Pa": [5600.0, 5100.0, 4700.0], "log10_chance_per_collision": {"rev-vdW-DF2": [0.0, 0.0, 0.0], "r²SCAN+rVV10": [0.0, 0.0, 0.0], "optB88-vdW": [0.0, 0.0, 0.0], "RPBE": [-0.9, -1.4, -1.8], "range": [0.9, 1.4, 1.8], "range_without_RPBE": [0.0, 0.0, 0.0]}}}, "in_rev-vdW-DF2": {"apart": {"Ti(CH3)2Cp2*": "C to 1 Ti (×2)", "Ti(CH3)Cp2*": "Ti to 3 Si and 1 Ti; C to 1 Ti (×6); H to 1 Ti", "CH3*": "C to 1 Si"}, "along_the_path": {"before": {"eV_against_the_top_on_the_structures_mesh": -0.45, "parting_Ti1–C2_Å": 2.21, "bonded": "C to 1 Ti (×2)"}, "top": {"eV_against_the_top_on_the_structures_mesh": 0.0, "parting_Ti1–C2_Å": 3.6, "bonded": "C to 1 Ti (×2); H to 1 Ti"}, "after": {"eV_against_the_top_on_the_structures_mesh": -0.03, "parting_Ti1–C2_Å": 4.27, "bonded": "C to 1 Ti (×2)"}}, "at_the_top": {"bonds_to_the_slab_Å": {"C2–Ti(s)": [2.15], "C6–Ti(s)": [2.29], "H9–Ti(s)": [2.14]}, "own_bonds_Å": {"Ti1–C6": 2.21, "Ti1–C10": 2.4, "Ti1–C12": 2.38, "C10–C12": 1.42, "Ti1–C14": 2.34, "C12–C14": 1.42, "Ti1–C16": 2.33, "C14–C16": 1.42, "Ti1–C18": 2.35, "C10–C18": 1.42, "C16–C18": 1.43, "Ti1–C20": 2.38, "Ti1–C22": 2.35, "C20–C22": 1.42, "Ti1–C24": 2.34, "C22–C24": 1.42, "Ti1–C26": 2.35, "C24–C26": 1.42, "Ti1–C28": 2.38, "C20–C28": 1.41, "C26–C28": 1.43}, "bader_charge_e": -0.44, "bader_charges_e": {"Ti1": 1.57, "C2": -0.45, "C6": -0.56, "C10": -0.11, "C12": -0.14, "C14": -0.16, "C16": -0.14, "C18": -0.16, "C20": -0.12, "C22": -0.15, "C24": -0.15, "C26": -0.14, "C28": -0.15}, "work_function_eV": {"clean": 4.37, "with_it": 3.69}, "d_band_centre_of_the_bonded_atoms_when_clean_eV": 0.95, "moment_of_the_cell_μB": 0.92, "largest_move_of_a_slab_atom_Å": 0.19, "wavenumbers_cm-1": "52i 36 47 55 61 62 71 78 123 138 142 171 189 213 255 259 278 305 326 356 374 425 439 455 499 591 597 599 600 693 774 781 786 795 806 820 827 828 830 831 833 877 885 889 899 917 1002 1004 1008 1015 1018 1050 1053 1056 1058 1122 1124 1247 1251 1303 1337 1356 1357 1358 1361 1362 1366 1421 1422 1427 1433 2724 2848 2896 2930 2968 3001 3098 3108 3125 3128 3138 3141 3142 3146 3157 3162", "structure_Å": "Ti1 0.00 0.00 4.24; C2 -0.42 -2.94 2.21; H3 0.19 -3.68 2.76; H4 0.03 -1.94 2.38; H5 -1.44 -2.95 2.62; C6 0.31 0.98 2.29; H7 1.39 1.01 2.05; H8 -0.19 1.96 2.21; H9 -0.24 0.19 1.71; C10 -2.11 1.09 3.92; H11 -2.28 1.82 3.12; C12 -2.32 -0.30 3.81; H13 -2.65 -0.82 2.90; C14 -2.00 -0.90 5.05; H15 -2.06 -1.96 5.29; C16 -1.60 0.14 5.94; H17 -1.31 0.02 6.98; C18 -1.64 1.37 5.23; H19 -1.39 2.35 5.62; C20 2.29 0.58 4.55; H21 2.71 1.45 4.05; C22 2.21 -0.73 4.00; H23 2.57 -1.04 3.02; C24 1.57 -1.57 4.96; H25 1.37 -2.64 4.84; C26 1.25 -0.78 6.08; H27 0.76 -1.12 6.99; C28 1.68 0.56 5.82; H29 1.57 1.41 6.49; Ti(s) -0.31 -3.43 0.12; Ti(s) 0.39 1.36 0.03"}}, "notes": ["Ti(CH3)2Cp2* is taken as it lands from the gas, with no full bond from its Ti to the slab. A form with one may be much lower, and may be the one in which it lands on another face.", "Whatever has over nine atoms other than H is in a wider cell than the rest. Each energy is taken against its own cell's clean slab."], "doubts": ["Some of these results are doubtful; see the notes after them."], "notes_on_the_results": {"doubts": ["Ti(CH3)Cp2* has a ring that lies on the slab, and holds its Ti by only one carbon, so it's well on the way to splitting."]}, "run_times": ["a search for a fragment's poses with the learned potential PET-MAD (149 atoms): 2,437 s on 16 vCPUs (Intel Xeon).", "a search for a step's saddles with the learned potential PET-MAD (149 atoms): 1,224 s on 16 vCPUs (Intel Xeon).", "rev-vdW-DF2 search for a saddle and its ends in our DFT code, with the learned potential PET-MAD choosing the steps, 2 runs (149 atoms): 944 to 20,576 s each on 16 vCPUs (AMD EPYC, Intel Xeon).", "rev-vdW-DF2 relaxation of a slab in our DFT code (120 atoms): 102 s on 16 vCPUs (AMD EPYC).", "rev-vdW-DF2 single point on a slab in our DFT code, with a search for lower electronic states, 2 runs (120 atoms): 76 to 550 s each on 16 vCPUs (AMD EPYC, Intel Xeon).", "r²SCAN+rVV10 single point on a slab in our DFT code, with a search for lower electronic states (120 atoms): 217 s on 16 vCPUs (AMD EPYC).", "optB88-vdW single point on a slab in our DFT code, with a search for lower electronic states (120 atoms): 125 s on 16 vCPUs (AMD EPYC).", "RPBE single point on a slab in our DFT code, with a search for lower electronic states (120 atoms): 221 s on 16 vCPUs (Intel Xeon).", "searches for saddles and their ends with a learned potential, and not DFT (149 atoms): 43 s on one shared H100.", "rev-vdW-DF2 single point on a slab in our DFT code, with a search for lower electronic states (149 atoms): 206 s on 32 vCPUs (AMD EPYC).", "r²SCAN+rVV10 single point on a slab in our DFT code, with a search for lower electronic states (149 atoms): 280 s on 32 vCPUs (AMD EPYC).", "optB88-vdW single point on a slab in our DFT code, with a search for lower electronic states (149 atoms): 165 s on 32 vCPUs (AMD EPYC).", "RPBE single point on a slab in our DFT code, with a search for lower electronic states (149 atoms): 213 s on 32 vCPUs (AMD EPYC).", "rev-vdW-DF2 force constants of an adsorbate by finite differences in our DFT code, 5 runs (149 atoms): 1,525 to 4,256 s each on 16 vCPUs (AMD EPYC, Intel Xeon)."]}